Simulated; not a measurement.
{"material": "amorphous Lu₀.₉Si₀.₁O₁.₅₅ on GaN", "family": "amorphous insulators on GaN and silicon carbide", "design": {"channel": "GaN", "host": "Lu", "guest": "Si", "share": 0.1, "nitrogen": 0}, "what": "one periodic stack of amorphous Lu₀.₉Si₀.₁O₁.₅₅ and GaN(0001), with two interfaces", "formula": "Ga120Lu36H18N120O71Si4", "method": "Quenched from the melt with the learned potential PET-MAD, and partly relaxed in r²SCAN with the channel's inner planes held. The barriers use this stack's line-up, HSE06 edges for the channel, and dielectric-dependent PBE0 edges for the vibrating glass. The channel is two mirrored halves, whose backs are capped with hydrogen and face each other across a gap.", "check_against_measurements": {"summary": "Barriers for holes were compared with 18 photoemission values from three groups, mostly of simple oxides on GaN. A change of insulator within one group's values was 0.63 eV off, against 1.03 eV for predicting no change, but among the metal oxides alone it was hardly better than predicting no change. Barriers for electrons failed the same check (1.6 eV off, no better than no change), and oxynitrides, the interface's own dipole and the other properties are unchecked.", "properties": {"barrier for holes": {"bar": "missed, with an error in a change of 0.63 eV, where 0.5 was allowed and predicting no change gives 1.03", "least_change_taken_as_resolved": "0.65 eV"}}, "failed": {"barrier for electrons": "an error in a change of 1.63 eV, against a bar of 0.50 and 1.60 for predicting no change"}}, "known_limit": "Against 12 measured cases on GaN and SiC, ten of this method's conduction edges were within about 0.8 eV, as often high as low. MgO's was about 3 eV too low, and that of an oxide of Al and Ti 1.5 eV too high. So a change in the barrier for electrons between insulators was no better than predicting none.", "caveats": ["By our own rule, a cell is partly crystallised if its cations' strongest Bragg peak is over half a perfect crystal's. Glassy ones have 0.15 to 0.4 of it, and some lie between.", "The hybrid's gaps of these glasses can miss those of real films by about 2 eV either way. Silica's is 9.9 eV against a measured 8.9 (Afanas'ev and Stesmans, 2000), and MgO's barriers on GaN are 2.3 eV for holes and 0.1 for electrons, against a measured 1.2 and 2.8 (Supardan and colleagues, 2019)."], "quench_ps": 13.8, "partly_crystallised": false, "strongest_bragg_peak_of_the_cations": 0.418, "barriers_ev": {"electrons": 1.624, "holes": 1.1}, "r2scan_gap_at_one_k_point_ev": 2.248, "largest_force_left_ev_angstrom": 0.083, "structure_from_learned_potential": {"lattice_angstrom": [[9.567, 5.524, 0.0], [-9.567, 5.524, 0.0], [0.0, 0.0, 44.884]], "sites_fractional": [["Ga", 0.9959, 0.498, 0.625], ["Ga", 0.1624, 0.8332, 0.6246], ["Ga", 0.9966, 0.9994, 0.624], ["Ga", 0.164, 0.3325, 0.6265], ["Ga", 0.3282, 0.6639, 0.624], ["Ga", 0.3303, 0.1698, 0.6264], ["Ga", 0.4999, 0.5047, 0.6255], ["Ga", 0.6628, 0.8341, 0.6231], ["Ga", 0.4944, 0.9973, 0.6245], ["Ga", 0.6601, 0.333, 0.626], ["Ga", 0.8309, 0.6656, 0.6231], ["Ga", 0.8323, 0.1672, 0.6251], ["N", 0.1609, 0.6652, 0.6106], ["N", 0.3298, 0.0028, 0.6114], ["N", 0.1646, 0.1666, 0.6113], ["N", 0.3293, 0.4976, 0.611], ["N", 0.4948, 0.8322, 0.6101], ["N", 0.4956, 0.3334, 0.6113], ["N", 0.666, 0.6688, 0.6097], ["N", 0.8312, 0.0016, 0.6102], ["N", 0.6628, 0.1666, 0.6117], ["N", 0.8288, 0.4964, 0.611], ["N", 0.9978, 0.8335, 0.61], ["N", 0.999, 0.3341, 0.611], ["Ga", 0.1658, 0.6664, 0.5672], ["Ga", 0.3329, 0.0009, 0.5675], ["Ga", 0.167, 0.1671, 0.5675], ["Ga", 0.3327, 0.4992, 0.5675], ["Ga", 0.4993, 0.8332, 0.5668], ["Ga", 0.4994, 0.3332, 0.5677], ["Ga", 0.6663, 0.6666, 0.5667], ["Ga", 0.8333, 0.0005, 0.5669], ["Ga", 0.6664, 0.1669, 0.5677], ["Ga", 0.8328, 0.499, 0.5672], ["Ga", 1.0, 0.8335, 0.5668], ["Ga", 0.0004, 0.3335, 0.5675], ["N", 0.0, 0.5, 0.553], ["N", 0.1667, 0.8333, 0.553], ["N", 0.0, 0.0, 0.553], ["N", 0.1667, 0.3333, 0.553], ["N", 0.3333, 0.6667, 0.553], ["N", 0.3333, 0.1667, 0.553], ["N", 0.5, 0.5, 0.553], ["N", 0.6667, 0.8333, 0.553], ["N", 0.5, 0.0, 0.553], ["N", 0.6667, 0.3333, 0.553], ["N", 0.8333, 0.6667, 0.553], ["N", 0.8333, 0.1667, 0.553], ["Ga", 0.0, 0.5, 0.5094], ["Ga", 0.1667, 0.8333, 0.5094], ["Ga", 0.0, 0.0, 0.5094], ["Ga", 0.1667, 0.3333, 0.5094], ["Ga", 0.3333, 0.6667, 0.5094], ["Ga", 0.3333, 0.1667, 0.5094], ["Ga", 0.5, 0.5, 0.5094], ["Ga", 0.6667, 0.8333, 0.5094], ["Ga", 0.5, 0.0, 0.5094], ["Ga", 0.6667, 0.3333, 0.5094], ["Ga", 0.8333, 0.6667, 0.5094], ["Ga", 0.8333, 0.1667, 0.5094], ["N", 0.1667, 0.6667, 0.4951], ["N", 0.3333, 1.0, 0.4951], ["N", 0.1667, 0.1667, 0.4951], ["N", 0.3333, 0.5, 0.4951], ["N", 0.5, 0.8333, 0.4951], ["N", 0.5, 0.3333, 0.4951], ["N", 0.6667, 0.6667, 0.4951], ["N", 0.8333, 1.0, 0.4951], ["N", 0.6667, 0.1667, 0.4951], ["N", 0.8333, 0.5, 0.4951], ["N", 0.0, 0.8333, 0.4951], ["N", 1.0, 0.3333, 0.4951], ["Ga", 0.1667, 0.6667, 0.4515], ["Ga", 0.3333, 1.0, 0.4515], ["Ga", 0.1667, 0.1667, 0.4515], ["Ga", 0.3333, 0.5, 0.4515], ["Ga", 0.5, 0.8333, 0.4515], ["Ga", 0.5, 0.3333, 0.4515], ["Ga", 0.6667, 0.6667, 0.4515], ["Ga", 0.8333, 1.0, 0.4515], ["Ga", 0.6667, 0.1667, 0.4515], ["Ga", 0.8333, 0.5, 0.4515], ["Ga", 0.0, 0.8333, 0.4515], ["Ga", 1.0, 0.3333, 0.4515], ["N", 0.0, 0.5, 0.4373], ["N", 0.1667, 0.8333, 0.4373], ["N", 0.0, 0.0, 0.4373], ["N", 0.1667, 0.3333, 0.4373], ["N", 0.3333, 0.6667, 0.4373], ["N", 0.3333, 0.1667, 0.4373], ["N", 0.5, 0.5, 0.4373], ["N", 0.6667, 0.8333, 0.4373], ["N", 0.5, 0.0, 0.4373], ["N", 0.6667, 0.3333, 0.4373], ["N", 0.8333, 0.6667, 0.4373], ["N", 0.8333, 0.1667, 0.4373], ["Ga", 0.0, 0.5, 0.3937], ["Ga", 0.1667, 0.8333, 0.3937], ["Ga", 0.0, 0.0, 0.3937], ["Ga", 0.1667, 0.3333, 0.3937], ["Ga", 0.3333, 0.6667, 0.3937], ["Ga", 0.3333, 0.1667, 0.3937], ["Ga", 0.5, 0.5, 0.3937], ["Ga", 0.6667, 0.8333, 0.3937], ["Ga", 0.5, 0.0, 0.3937], ["Ga", 0.6667, 0.3333, 0.3937], ["Ga", 0.8333, 0.6667, 0.3937], ["Ga", 0.8333, 0.1667, 0.3937], ["N", 0.1667, 0.6667, 0.3794], ["N", 0.3333, 1.0, 0.3794], ["N", 0.1667, 0.1667, 0.3794], ["N", 0.3333, 0.5, 0.3794], ["N", 0.5, 0.8333, 0.3794], ["N", 0.5, 0.3333, 0.3794], ["N", 0.6667, 0.6667, 0.3794], ["N", 0.8333, 1.0, 0.3794], ["N", 0.6667, 0.1667, 0.3794], ["N", 0.8333, 0.5, 0.3794], ["N", 0.0, 0.8333, 0.3794], ["N", 1.0, 0.3333, 0.3794], ["H", 0.3333, 1.0, 0.3567], ["H", 0.1667, 0.1667, 0.3567], ["H", 0.3333, 0.5, 0.3567], ["H", 0.5, 0.8333, 0.3567], ["H", 0.6667, 0.6667, 0.3567], ["H", 0.6667, 0.1667, 0.3567], ["H", 0.8333, 0.5, 0.3567], ["H", 0.0, 0.8333, 0.3567], ["H", 1.0, 0.3333, 0.3567], ["Ga", 0.9945, 0.4936, 0.0006], ["Ga", 0.1674, 0.8362, 0.0091], ["Ga", 0.9958, 0.9984, 0.9999], ["Ga", 0.1606, 0.3304, 0.9996], ["Ga", 0.3351, 0.6678, 0.9986], ["Ga", 0.3322, 0.1684, 0.0004], ["Ga", 0.5014, 0.4988, 0.0002], ["Ga", 0.6649, 0.8321, 0.9985], ["Ga", 0.4997, 0.0003, 0.0011], ["Ga", 0.6656, 0.3354, 0.0001], ["Ga", 0.8414, 0.6664, 0.9978], ["Ga", 0.8304, 0.1638, 0.0022], ["N", 0.1648, 0.6651, 0.013], ["N", 0.3337, 0.0021, 0.0159], ["N", 0.1632, 0.1664, 0.0138], ["N", 0.33, 0.4984, 0.013], ["N", 0.4982, 0.8316, 0.0144], ["N", 0.4977, 0.3323, 0.0153], ["N", 0.6723, 0.6677, 0.0129], ["N", 0.8299, 0.9968, 0.0148], ["N", 0.6651, 0.1677, 0.0147], ["N", 0.834, 0.4995, 0.0148], ["N", 0.9993, 0.8337, 0.0153], ["N", 0.9993, 0.3326, 0.0156], ["Ga", 0.1667, 0.6643, 0.0585], ["Ga", 0.3357, 0.0026, 0.0594], ["Ga", 0.1662, 0.1669, 0.0575], ["Ga", 0.333, 0.4994, 0.0572], ["Ga", 0.5004, 0.833, 0.0576], ["Ga", 0.5002, 0.3336, 0.0581], ["Ga", 0.6678, 0.6672, 0.0569], ["Ga", 0.8324, 0.999, 0.0579], ["Ga", 0.6668, 0.1675, 0.058], ["Ga", 0.833, 0.5, 0.0578], ["Ga", 0.9972, 0.833, 0.0589], ["Ga", 0.0003, 0.333, 0.0585], ["N", 0.0, 0.5, 0.0721], ["N", 0.1667, 0.8333, 0.0721], ["N", 0.0, 0.0, 0.0721], ["N", 0.1667, 0.3333, 0.0721], ["N", 0.3333, 0.6667, 0.0721], ["N", 0.3333, 0.1667, 0.0721], ["N", 0.5, 0.5, 0.0721], ["N", 0.6667, 0.8333, 0.0721], ["N", 0.5, 0.0, 0.0721], ["N", 0.6667, 0.3333, 0.0721], ["N", 0.8333, 0.6667, 0.0721], ["N", 0.8333, 0.1667, 0.0721], ["Ga", 0.0, 0.5, 0.1157], ["Ga", 0.1667, 0.8333, 0.1157], ["Ga", 0.0, 0.0, 0.1157], ["Ga", 0.1667, 0.3333, 0.1157], ["Ga", 0.3333, 0.6667, 0.1157], ["Ga", 0.3333, 0.1667, 0.1157], ["Ga", 0.5, 0.5, 0.1157], ["Ga", 0.6667, 0.8333, 0.1157], ["Ga", 0.5, 0.0, 0.1157], ["Ga", 0.6667, 0.3333, 0.1157], ["Ga", 0.8333, 0.6667, 0.1157], ["Ga", 0.8333, 0.1667, 0.1157], ["N", 0.1667, 0.6667, 0.13], ["N", 0.3333, 1.0, 0.13], ["N", 0.1667, 0.1667, 0.13], ["N", 0.3333, 0.5, 0.13], ["N", 0.5, 0.8333, 0.13], ["N", 0.5, 0.3333, 0.13], ["N", 0.6667, 0.6667, 0.13], ["N", 0.8333, 1.0, 0.13], ["N", 0.6667, 0.1667, 0.13], ["N", 0.8333, 0.5, 0.13], ["N", 0.0, 0.8333, 0.13], ["N", 1.0, 0.3333, 0.13], ["Ga", 0.1667, 0.6667, 0.1736], ["Ga", 0.3333, 1.0, 0.1736], ["Ga", 0.1667, 0.1667, 0.1736], ["Ga", 0.3333, 0.5, 0.1736], ["Ga", 0.5, 0.8333, 0.1736], ["Ga", 0.5, 0.3333, 0.1736], ["Ga", 0.6667, 0.6667, 0.1736], ["Ga", 0.8333, 1.0, 0.1736], ["Ga", 0.6667, 0.1667, 0.1736], ["Ga", 0.8333, 0.5, 0.1736], ["Ga", 0.0, 0.8333, 0.1736], ["Ga", 1.0, 0.3333, 0.1736], ["N", 0.0, 0.5, 0.1879], ["N", 0.1667, 0.8333, 0.1879], ["N", 0.0, 0.0, 0.1879], ["N", 0.1667, 0.3333, 0.1879], ["N", 0.3333, 0.6667, 0.1879], ["N", 0.3333, 0.1667, 0.1879], ["N", 0.5, 0.5, 0.1879], ["N", 0.6667, 0.8333, 0.1879], ["N", 0.5, 0.0, 0.1879], ["N", 0.6667, 0.3333, 0.1879], ["N", 0.8333, 0.6667, 0.1879], ["N", 0.8333, 0.1667, 0.1879], ["Ga", 0.0, 0.5, 0.2315], ["Ga", 0.1667, 0.8333, 0.2315], ["Ga", 0.0, 0.0, 0.2315], ["Ga", 0.1667, 0.3333, 0.2315], ["Ga", 0.3333, 0.6667, 0.2315], ["Ga", 0.3333, 0.1667, 0.2315], ["Ga", 0.5, 0.5, 0.2315], ["Ga", 0.6667, 0.8333, 0.2315], ["Ga", 0.5, 0.0, 0.2315], ["Ga", 0.6667, 0.3333, 0.2315], ["Ga", 0.8333, 0.6667, 0.2315], ["Ga", 0.8333, 0.1667, 0.2315], ["N", 0.1667, 0.6667, 0.2457], ["N", 0.3333, 1.0, 0.2457], ["N", 0.1667, 0.1667, 0.2457], ["N", 0.3333, 0.5, 0.2457], ["N", 0.5, 0.8333, 0.2457], ["N", 0.5, 0.3333, 0.2457], ["N", 0.6667, 0.6667, 0.2457], ["N", 0.8333, 1.0, 0.2457], ["N", 0.6667, 0.1667, 0.2457], ["N", 0.8333, 0.5, 0.2457], ["N", 0.0, 0.8333, 0.2457], ["N", 1.0, 0.3333, 0.2457], ["H", 0.3333, 1.0, 0.2684], ["H", 0.1667, 0.1667, 0.2684], ["H", 0.3333, 0.5, 0.2684], ["H", 0.5, 0.8333, 0.2684], ["H", 0.6667, 0.6667, 0.2684], ["H", 0.6667, 0.1667, 0.2684], ["H", 0.8333, 0.5, 0.2684], ["H", 0.0, 0.8333, 0.2684], ["H", 1.0, 0.3333, 0.2684], ["O", 0.9285, 0.0673, 0.7848], ["O", 0.6421, 0.8594, 0.8361], ["Lu", 0.1117, 0.2417, 0.7653], ["Lu", 0.4923, 0.7909, 0.6922], ["O", 0.1173, 0.8733, 0.9103], ["Lu", 0.3562, 0.4523, 0.8152], ["O", 0.5245, 0.0405, 0.9016], ["Lu", 0.5249, 0.158, 0.814], ["O", 0.6582, 0.4687, 0.7238], ["O", 0.2028, 0.4578, 0.8972], ["O", 0.2394, 0.2864, 0.853], ["Lu", 0.4652, 0.9662, 0.75], ["O", 0.0232, 0.7977, 0.7734], ["O", 0.8382, 0.6664, 0.6643], ["O", 0.2823, 0.3356, 0.724], ["O", 0.9863, 0.974, 0.96], ["O", 0.4534, 0.6162, 0.7192], ["O", 0.1682, 0.8342, 0.6656], ["O", 0.5696, 0.8751, 0.7734], ["Lu", 0.1843, 0.6029, 0.8683], ["O", 0.3596, 0.1454, 0.8421], ["O", 0.6442, 0.8717, 0.8973], ["O", 0.6548, 0.8415, 0.9579], ["O", 0.0876, 0.0033, 0.8345], ["O", 0.999, 0.0754, 0.9023], ["Lu", 0.8176, 0.8192, 0.6851], ["O", 0.6355, 0.3682, 0.9017], ["Lu", 0.1789, 0.8666, 0.806], ["Lu", 0.4441, 0.7987, 0.8119], ["Lu", 0.876, 0.2971, 0.814], ["O", 0.1407, 0.9632, 0.7228], ["O", 0.0427, 0.3689, 0.783], ["O", 0.3452, 0.1548, 0.9015], ["Lu", 0.5081, 0.1806, 0.9344], ["O", 0.987, 0.9879, 0.6654], ["O", 0.8337, 0.1807, 0.6659], ["O", 0.501, 0.1509, 0.7232], ["Lu", 0.0942, 0.6905, 0.9343], ["Lu", 0.3345, 0.5026, 0.9336], ["O", 0.9239, 0.2987, 0.9115], ["O", 0.8674, 0.818, 0.73], ["Si", 0.2233, 0.1563, 0.832], ["Lu", 0.1284, 0.1403, 0.6945], ["O", 0.2274, 0.7125, 0.7918], ["Lu", 0.4608, 0.3451, 0.8759], ["Lu", 0.8241, 0.3871, 0.8806], ["O", 0.5158, 0.5202, 0.6652], ["O", 0.8722, 0.1279, 0.847], ["Lu", 0.492, 0.8618, 0.9309], ["Lu", 0.9531, 0.7365, 0.8719], ["Lu", 0.8179, 0.507, 0.6932], ["Lu", 0.7415, 0.5491, 0.8127], ["Lu", 0.3171, 0.9542, 0.8798], ["Si", 0.9771, 0.3208, 0.9459], ["Lu", 0.7677, 0.0322, 0.7549], ["Lu", 0.6585, 0.1567, 0.6897], ["Lu", 0.0666, 0.5616, 0.7653], ["O", 0.3187, 0.6665, 0.6647], ["Lu", 0.3199, 0.9984, 0.6922], ["O", 0.3227, 0.1755, 0.6702], ["Lu", 0.8684, 0.958, 0.8246], ["O", 0.4846, 0.0046, 0.961], ["O", 0.8145, 0.7519, 0.8377], ["O", 0.8545, 0.1837, 0.962], ["O", 0.3528, 0.6144, 0.8394], ["O", 0.1418, 0.3058, 0.6673], ["O", 0.2924, 0.7651, 0.9043], ["O", 0.6618, 0.839, 0.6642], ["O", 0.4998, 0.5006, 0.9597], ["O", 0.7859, 0.7223, 0.9018], ["O", 0.3213, 0.4873, 0.7702], ["Lu", 0.4794, 0.3767, 0.6959], ["O", 0.3298, 0.6711, 0.9572], ["O", 0.882, 0.6613, 0.9581], ["O", 0.6944, 0.2311, 0.8462], ["O", 0.133, 0.3311, 0.956], ["O", 0.8238, 0.3335, 0.7188], ["O", 0.0079, 0.6717, 0.7241], ["O", 0.1532, 0.7865, 0.8507], ["O", 0.8316, 0.5334, 0.8504], ["O", 0.6346, 0.9863, 0.7175], ["O", 0.3316, 0.8303, 0.717], ["O", 0.9908, 0.5869, 0.8976], ["Si", 0.0107, 0.8175, 0.7378], ["O", 0.4849, 0.9925, 0.6661], ["Lu", 0.9931, 0.3252, 0.6944], ["Lu", 0.0474, 0.2608, 0.8777], ["O", 0.6487, 0.3347, 0.6681], ["O", 0.1695, 0.5056, 0.7255], ["O", 0.0061, 0.4102, 0.8516], ["O", 0.2416, 0.2266, 0.7995], ["O", 0.58, 0.352, 0.7935], ["Lu", 0.65, 0.0232, 0.8649], ["Lu", 0.6224, 0.6961, 0.8676], ["Lu", 0.6812, 0.3332, 0.7544], ["O", 0.8624, 0.4732, 0.7855], ["O", 0.0039, 0.4739, 0.9588], ["O", 0.5434, 0.5029, 0.8383], ["O", 0.6583, 0.3532, 0.9601], ["O", 0.4941, 0.5243, 0.9008], ["Lu", 0.1635, 0.6704, 0.6904], ["O", 0.3258, 0.1544, 0.9602], ["Si", 0.3153, 0.4967, 0.734], ["O", 0.6933, 0.1608, 0.7792], ["Lu", 0.1548, 0.0652, 0.9285], ["Lu", 0.8226, 0.9081, 0.9261], ["Lu", 0.6792, 0.5359, 0.9335], ["O", 0.4536, 0.9536, 0.8417], ["O", 0.9825, 0.163, 0.725], ["O", 0.3695, 0.0048, 0.7861], ["O", 0.9914, 0.4962, 0.6678]]}, "structure_after_r2scan": {"lattice_angstrom": [[9.567, 5.524, 0.0], [-9.567, 5.524, 0.0], [0.0, 0.0, 44.884]], "sites_fractional": [["Ga", 0.0024, 0.4999, 0.6255], ["Ga", 0.1683, 0.8346, 0.6254], ["Ga", 0.0016, 0.0005, 0.6231], ["Ga", 0.1687, 0.3334, 0.6258], ["Ga", 0.333, 0.6653, 0.6241], ["Ga", 0.336, 0.1698, 0.6261], ["Ga", 0.5038, 0.5052, 0.6253], ["Ga", 0.668, 0.8343, 0.6223], ["Ga", 0.5004, 0.9986, 0.6247], ["Ga", 0.6657, 0.334, 0.6259], ["Ga", 0.8353, 0.6655, 0.6226], ["Ga", 0.8381, 0.1691, 0.6245], ["N", 0.166, 0.667, 0.6107], ["N", 0.3352, 0.0031, 0.6114], ["N", 0.17, 0.1674, 0.6109], ["N", 0.3339, 0.4992, 0.6108], ["N", 0.4998, 0.8332, 0.61], ["N", 0.5007, 0.3344, 0.6112], ["N", 0.6703, 0.6686, 0.6093], ["N", 0.8359, 0.0028, 0.6098], ["N", 0.6679, 0.1676, 0.6114], ["N", 0.8345, 0.4971, 0.611], ["N", 0.003, 0.8339, 0.61], ["N", 0.0041, 0.3362, 0.6106], ["Ga", 0.1662, 0.6666, 0.5674], ["Ga", 0.3335, 0.0008, 0.5677], ["Ga", 0.1678, 0.1674, 0.5674], ["Ga", 0.3332, 0.4995, 0.5675], ["Ga", 0.4996, 0.8334, 0.5669], ["Ga", 0.5, 0.3333, 0.5677], ["Ga", 0.6667, 0.6664, 0.5666], ["Ga", 0.8338, 0.0008, 0.5668], ["Ga", 0.6668, 0.167, 0.5677], ["Ga", 0.8335, 0.4989, 0.5674], ["Ga", 0.0009, 0.8335, 0.5669], ["Ga", 0.001, 0.3342, 0.5674], ["N", 0.0, 0.5, 0.553], ["N", 0.1667, 0.8333, 0.553], ["N", 0.0, 0.0, 0.553], ["N", 0.1667, 0.3333, 0.553], ["N", 0.3333, 0.6667, 0.553], ["N", 0.3333, 0.1667, 0.553], ["N", 0.5, 0.5, 0.553], ["N", 0.6667, 0.8333, 0.553], ["N", 0.5, 0.0, 0.553], ["N", 0.6667, 0.3333, 0.553], ["N", 0.8333, 0.6667, 0.553], ["N", 0.8333, 0.1667, 0.553], ["Ga", 0.0, 0.5, 0.5094], ["Ga", 0.1667, 0.8333, 0.5094], ["Ga", 0.0, 0.0, 0.5094], ["Ga", 0.1667, 0.3333, 0.5094], ["Ga", 0.3333, 0.6667, 0.5094], ["Ga", 0.3333, 0.1667, 0.5094], ["Ga", 0.5, 0.5, 0.5094], ["Ga", 0.6667, 0.8333, 0.5094], ["Ga", 0.5, 0.0, 0.5094], ["Ga", 0.6667, 0.3333, 0.5094], ["Ga", 0.8333, 0.6667, 0.5094], ["Ga", 0.8333, 0.1667, 0.5094], ["N", 0.1667, 0.6667, 0.4951], ["N", 0.3333, 1.0, 0.4951], ["N", 0.1667, 0.1667, 0.4951], ["N", 0.3333, 0.5, 0.4951], ["N", 0.5, 0.8333, 0.4951], ["N", 0.5, 0.3333, 0.4951], ["N", 0.6667, 0.6667, 0.4951], ["N", 0.8333, 1.0, 0.4951], ["N", 0.6667, 0.1667, 0.4951], ["N", 0.8333, 0.5, 0.4951], ["N", 0.0, 0.8333, 0.4951], ["N", 1.0, 0.3333, 0.4951], ["Ga", 0.1667, 0.6667, 0.4515], ["Ga", 0.3333, 1.0, 0.4515], ["Ga", 0.1667, 0.1667, 0.4515], ["Ga", 0.3333, 0.5, 0.4515], ["Ga", 0.5, 0.8333, 0.4515], ["Ga", 0.5, 0.3333, 0.4515], ["Ga", 0.6667, 0.6667, 0.4515], ["Ga", 0.8333, 1.0, 0.4515], ["Ga", 0.6667, 0.1667, 0.4515], ["Ga", 0.8333, 0.5, 0.4515], ["Ga", 0.0, 0.8333, 0.4515], ["Ga", 1.0, 0.3333, 0.4515], ["N", 0.0, 0.5, 0.4373], ["N", 0.1667, 0.8333, 0.4373], ["N", 0.0, 0.0, 0.4373], ["N", 0.1667, 0.3333, 0.4373], ["N", 0.3333, 0.6667, 0.4373], ["N", 0.3333, 0.1667, 0.4373], ["N", 0.5, 0.5, 0.4373], ["N", 0.6667, 0.8333, 0.4373], ["N", 0.5, 0.0, 0.4373], ["N", 0.6667, 0.3333, 0.4373], ["N", 0.8333, 0.6667, 0.4373], ["N", 0.8333, 0.1667, 0.4373], ["Ga", 0.0, 0.5, 0.3937], ["Ga", 0.1667, 0.8333, 0.3937], ["Ga", 0.0, 0.0, 0.3937], ["Ga", 0.1667, 0.3333, 0.3937], ["Ga", 0.3333, 0.6667, 0.3937], ["Ga", 0.3333, 0.1667, 0.3937], ["Ga", 0.5, 0.5, 0.3937], ["Ga", 0.6667, 0.8333, 0.3937], ["Ga", 0.5, 0.0, 0.3937], ["Ga", 0.6667, 0.3333, 0.3937], ["Ga", 0.8333, 0.6667, 0.3937], ["Ga", 0.8333, 0.1667, 0.3937], ["N", 0.1667, 0.6667, 0.3794], ["N", 0.3333, 1.0, 0.3794], ["N", 0.1667, 0.1667, 0.3794], ["N", 0.3333, 0.5, 0.3794], ["N", 0.5, 0.8333, 0.3794], ["N", 0.5, 0.3333, 0.3794], ["N", 0.6667, 0.6667, 0.3794], ["N", 0.8333, 1.0, 0.3794], ["N", 0.6667, 0.1667, 0.3794], ["N", 0.8333, 0.5, 0.3794], ["N", 0.0, 0.8333, 0.3794], ["N", 1.0, 0.3333, 0.3794], ["H", 0.3333, 1.0, 0.3567], ["H", 0.1667, 0.1667, 0.3567], ["H", 0.3333, 0.5, 0.3567], ["H", 0.5, 0.8333, 0.3567], ["H", 0.6667, 0.6667, 0.3567], ["H", 0.6667, 0.1667, 0.3567], ["H", 0.8333, 0.5, 0.3567], ["H", 0.0, 0.8333, 0.3567], ["H", 1.0, 0.3333, 0.3567], ["Ga", 0.9943, 0.4937, 0.9997], ["Ga", 0.1653, 0.8355, 0.0084], ["Ga", 0.9987, 0.9994, 0.0002], ["Ga", 0.1606, 0.33, 0.9996], ["Ga", 0.3352, 0.6664, 0.9981], ["Ga", 0.3342, 0.1691, 0.9994], ["Ga", 0.5003, 0.4987, 0.0004], ["Ga", 0.666, 0.8324, 0.9994], ["Ga", 0.4986, 0.9982, 0.0008], ["Ga", 0.6654, 0.3344, 0.9998], ["Ga", 0.8309, 0.6683, 0.9985], ["Ga", 0.83, 0.1635, 0.0024], ["N", 0.165, 0.665, 0.0124], ["N", 0.3329, 0.0013, 0.0154], ["N", 0.1662, 0.1679, 0.0138], ["N", 0.3288, 0.4979, 0.0131], ["N", 0.4973, 0.8303, 0.0143], ["N", 0.4988, 0.3325, 0.0151], ["N", 0.6654, 0.6667, 0.0146], ["N", 0.8322, 0.9979, 0.015], ["N", 0.664, 0.1664, 0.0148], ["N", 0.8342, 0.5021, 0.0137], ["N", 0.9971, 0.8315, 0.0154], ["N", 0.9994, 0.3336, 0.0155], ["Ga", 0.1667, 0.6643, 0.058], ["Ga", 0.3355, 0.0026, 0.0588], ["Ga", 0.1669, 0.1673, 0.0573], ["Ga", 0.3328, 0.4993, 0.0571], ["Ga", 0.5002, 0.8327, 0.0575], ["Ga", 0.5001, 0.3335, 0.0578], ["Ga", 0.6665, 0.6668, 0.0575], ["Ga", 0.8328, 0.9992, 0.0579], ["Ga", 0.6664, 0.1673, 0.0579], ["Ga", 0.8331, 0.5005, 0.0572], ["Ga", 0.997, 0.8327, 0.0588], ["Ga", 0.0004, 0.3332, 0.0583], ["N", 0.0, 0.5, 0.0721], ["N", 0.1667, 0.8333, 0.0721], ["N", 0.0, 0.0, 0.0721], ["N", 0.1667, 0.3333, 0.0721], ["N", 0.3333, 0.6667, 0.0721], ["N", 0.3333, 0.1667, 0.0721], ["N", 0.5, 0.5, 0.0721], ["N", 0.6667, 0.8333, 0.0721], ["N", 0.5, 0.0, 0.0721], ["N", 0.6667, 0.3333, 0.0721], ["N", 0.8333, 0.6667, 0.0721], ["N", 0.8333, 0.1667, 0.0721], ["Ga", 0.0, 0.5, 0.1157], ["Ga", 0.1667, 0.8333, 0.1157], ["Ga", 0.0, 0.0, 0.1157], ["Ga", 0.1667, 0.3333, 0.1157], ["Ga", 0.3333, 0.6667, 0.1157], ["Ga", 0.3333, 0.1667, 0.1157], ["Ga", 0.5, 0.5, 0.1157], ["Ga", 0.6667, 0.8333, 0.1157], ["Ga", 0.5, 0.0, 0.1157], ["Ga", 0.6667, 0.3333, 0.1157], ["Ga", 0.8333, 0.6667, 0.1157], ["Ga", 0.8333, 0.1667, 0.1157], ["N", 0.1667, 0.6667, 0.13], ["N", 0.3333, 1.0, 0.13], ["N", 0.1667, 0.1667, 0.13], ["N", 0.3333, 0.5, 0.13], ["N", 0.5, 0.8333, 0.13], ["N", 0.5, 0.3333, 0.13], ["N", 0.6667, 0.6667, 0.13], ["N", 0.8333, 1.0, 0.13], ["N", 0.6667, 0.1667, 0.13], ["N", 0.8333, 0.5, 0.13], ["N", 0.0, 0.8333, 0.13], ["N", 1.0, 0.3333, 0.13], ["Ga", 0.1667, 0.6667, 0.1736], ["Ga", 0.3333, 1.0, 0.1736], ["Ga", 0.1667, 0.1667, 0.1736], ["Ga", 0.3333, 0.5, 0.1736], ["Ga", 0.5, 0.8333, 0.1736], ["Ga", 0.5, 0.3333, 0.1736], ["Ga", 0.6667, 0.6667, 0.1736], ["Ga", 0.8333, 1.0, 0.1736], ["Ga", 0.6667, 0.1667, 0.1736], ["Ga", 0.8333, 0.5, 0.1736], ["Ga", 0.0, 0.8333, 0.1736], ["Ga", 1.0, 0.3333, 0.1736], ["N", 0.0, 0.5, 0.1879], ["N", 0.1667, 0.8333, 0.1879], ["N", 0.0, 0.0, 0.1879], ["N", 0.1667, 0.3333, 0.1879], ["N", 0.3333, 0.6667, 0.1879], ["N", 0.3333, 0.1667, 0.1879], ["N", 0.5, 0.5, 0.1879], ["N", 0.6667, 0.8333, 0.1879], ["N", 0.5, 0.0, 0.1879], ["N", 0.6667, 0.3333, 0.1879], ["N", 0.8333, 0.6667, 0.1879], ["N", 0.8333, 0.1667, 0.1879], ["Ga", 0.0, 0.5, 0.2315], ["Ga", 0.1667, 0.8333, 0.2315], ["Ga", 0.0, 0.0, 0.2315], ["Ga", 0.1667, 0.3333, 0.2315], ["Ga", 0.3333, 0.6667, 0.2315], ["Ga", 0.3333, 0.1667, 0.2315], ["Ga", 0.5, 0.5, 0.2315], ["Ga", 0.6667, 0.8333, 0.2315], ["Ga", 0.5, 0.0, 0.2315], ["Ga", 0.6667, 0.3333, 0.2315], ["Ga", 0.8333, 0.6667, 0.2315], ["Ga", 0.8333, 0.1667, 0.2315], ["N", 0.1667, 0.6667, 0.2457], ["N", 0.3333, 1.0, 0.2457], ["N", 0.1667, 0.1667, 0.2457], ["N", 0.3333, 0.5, 0.2457], ["N", 0.5, 0.8333, 0.2457], ["N", 0.5, 0.3333, 0.2457], ["N", 0.6667, 0.6667, 0.2457], ["N", 0.8333, 1.0, 0.2457], ["N", 0.6667, 0.1667, 0.2457], ["N", 0.8333, 0.5, 0.2457], ["N", 0.0, 0.8333, 0.2457], ["N", 1.0, 0.3333, 0.2457], ["H", 0.3333, 1.0, 0.2684], ["H", 0.1667, 0.1667, 0.2684], ["H", 0.3333, 0.5, 0.2684], ["H", 0.5, 0.8333, 0.2684], ["H", 0.6667, 0.6667, 0.2684], ["H", 0.6667, 0.1667, 0.2684], ["H", 0.8333, 0.5, 0.2684], ["H", 0.0, 0.8333, 0.2684], ["H", 1.0, 0.3333, 0.2684], ["O", 0.9253, 0.0781, 0.7858], ["O", 0.6483, 0.8389, 0.8357], ["Lu", 0.1205, 0.2434, 0.7644], ["Lu", 0.505, 0.7931, 0.6916], ["O", 0.138, 0.8502, 0.9132], ["Lu", 0.3744, 0.4347, 0.8138], ["O", 0.5421, 0.0285, 0.9019], ["Lu", 0.5392, 0.1463, 0.8139], ["O", 0.6692, 0.473, 0.7228], ["O", 0.2078, 0.4445, 0.895], ["O", 0.2467, 0.268, 0.8525], ["Lu", 0.5163, 0.9808, 0.751], ["O", 0.0465, 0.8278, 0.7731], ["O", 0.8468, 0.6669, 0.6637], ["O", 0.2976, 0.3396, 0.7216], ["O", 0.0056, 0.9797, 0.9608], ["O", 0.4662, 0.6237, 0.72], ["O", 0.1856, 0.8392, 0.6662], ["O", 0.6026, 0.8635, 0.7726], ["Lu", 0.1889, 0.5789, 0.8622], ["O", 0.3549, 0.1147, 0.839], ["O", 0.6577, 0.8504, 0.8984], ["O", 0.6651, 0.8432, 0.959], ["O", 0.0864, 0.9861, 0.833], ["O", 0.0069, 0.0474, 0.9025], ["Lu", 0.8302, 0.8216, 0.684], ["O", 0.6427, 0.3493, 0.8999], ["Lu", 0.1944, 0.8602, 0.8067], ["Lu", 0.4557, 0.7902, 0.8099], ["Lu", 0.8798, 0.2416, 0.8125], ["O", 0.1521, 0.972, 0.721], ["O", 0.0427, 0.3623, 0.7817], ["O", 0.3539, 0.1331, 0.9001], ["Lu", 0.5182, 0.1682, 0.9337], ["O", 0.9965, 0.9897, 0.6643], ["O", 0.8483, 0.1883, 0.665], ["O", 0.5197, 0.1523, 0.723], ["Lu", 0.1449, 0.6726, 0.9293], ["Lu", 0.3341, 0.4902, 0.9323], ["O", 0.9334, 0.2853, 0.9112], ["O", 0.881, 0.8373, 0.7311], ["Si", 0.2236, 0.1375, 0.8308], ["Lu", 0.1445, 0.1441, 0.6927], ["O", 0.2182, 0.688, 0.7954], ["Lu", 0.4651, 0.3267, 0.8757], ["Lu", 0.835, 0.3695, 0.879], ["O", 0.5204, 0.5198, 0.6648], ["O", 0.8814, 0.0975, 0.848], ["Lu", 0.5108, 0.8549, 0.9307], ["Lu", 0.9635, 0.7162, 0.872], ["Lu", 0.8323, 0.5112, 0.6937], ["Lu", 0.7484, 0.5331, 0.8139], ["Lu", 0.3337, 0.938, 0.8788], ["Si", 0.9778, 0.3154, 0.9459], ["Lu", 0.7987, 0.9713, 0.7485], ["Lu", 0.6765, 0.1611, 0.6901], ["Lu", 0.0687, 0.5511, 0.766], ["O", 0.3297, 0.6713, 0.6646], ["Lu", 0.3392, 0.0027, 0.6942], ["O", 0.3365, 0.1747, 0.6694], ["Lu", 0.8707, 0.9342, 0.8226], ["O", 0.4848, 0.9914, 0.9606], ["O", 0.8221, 0.7326, 0.8372], ["O", 0.8512, 0.1851, 0.9625], ["O", 0.3664, 0.5978, 0.8357], ["O", 0.1508, 0.3078, 0.6663], ["O", 0.3199, 0.7457, 0.8999], ["O", 0.6736, 0.8366, 0.6632], ["O", 0.4953, 0.4947, 0.9601], ["O", 0.7896, 0.6928, 0.8996], ["O", 0.3272, 0.4747, 0.7695], ["Lu", 0.4933, 0.376, 0.6948], ["O", 0.3289, 0.6636, 0.9561], ["O", 0.8278, 0.6826, 0.9583], ["O", 0.7097, 0.2097, 0.8448], ["O", 0.1336, 0.3298, 0.9563], ["O", 0.839, 0.3406, 0.7181], ["O", 0.0167, 0.686, 0.7233], ["O", 0.1653, 0.777, 0.8511], ["O", 0.8516, 0.5192, 0.8492], ["O", 0.6675, 0.9872, 0.7163], ["O", 0.356, 0.8386, 0.7179], ["O", 0.0135, 0.5688, 0.8949], ["Si", 0.0277, 0.8315, 0.7378], ["O", 0.5017, 0.9966, 0.6662], ["Lu", 0.0068, 0.3285, 0.6949], ["Lu", 0.0535, 0.2367, 0.8786], ["O", 0.6618, 0.3373, 0.6677], ["O", 0.182, 0.5058, 0.7252], ["O", 0.0122, 0.3777, 0.8491], ["O", 0.2398, 0.2093, 0.7983], ["O", 0.5759, 0.3394, 0.7937], ["Lu", 0.6618, 0.0013, 0.8658], ["Lu", 0.6309, 0.6786, 0.8676], ["Lu", 0.6903, 0.3369, 0.7548], ["O", 0.8655, 0.4904, 0.7807], ["O", 0.0043, 0.4717, 0.9577], ["O", 0.5535, 0.4836, 0.8399], ["O", 0.6616, 0.3459, 0.9596], ["O", 0.4945, 0.5013, 0.901], ["Lu", 0.1789, 0.6767, 0.6921], ["O", 0.3379, 0.1555, 0.9593], ["Si", 0.3284, 0.497, 0.7335], ["O", 0.6888, 0.16, 0.7791], ["Lu", 0.1662, 0.0446, 0.9281], ["Lu", 0.8317, 0.8679, 0.9296], ["Lu", 0.6674, 0.5159, 0.9327], ["O", 0.4687, 0.9389, 0.8425], ["O", 0.9974, 0.1565, 0.7239], ["O", 0.3954, 0.9668, 0.7878], ["O", 0.0076, 0.5027, 0.6681]]}, "definitions": "The barrier for holes is the channel's valence edge less the insulator's, and that for electrons is the insulator's conduction edge less the channel's. By our own rule, the glass's valence edge passes over one filled level for every 20 anions, which in oxides usually puts it 0.2 to 0.7 eV under the highest, and with nitrogen can put it further. Its conduction edge passes over up to as many empty levels that are spread over fewer than ten atoms.", "run_times": ["r²SCAN and HSE06 on the channel's crystal (4 atoms): 11 s on 16 vCPUs (Intel Xeon).", "melt, quench and vibrations of the glass with PET-MAD, 6 runs (102 atoms): 2,100 to 2,197 s each on 4 vCPUs (AMD EPYC).", "r²SCAN relaxation of the glass in the DFT code, 6 runs (102 atoms): 210 to 1,377 s each on 16 vCPUs (AMD EPYC, Intel Xeon).", "levels of the glass in the DFT code, once with HSE06 and twice with dielectric-dependent PBE0, 6 runs (102 atoms): 785 to 1,165 s each on 16 vCPUs (AMD EPYC, Intel Xeon).", "melt and quench of the insulator on the channel with PET-MAD, 10 runs (279 atoms): 809 to 3,056 s each on 16 vCPUs (AMD EPYC, Intel Xeon).", "r²SCAN relaxation of the stack in the DFT code, 10 runs (369 atoms): 458 to 1,042 s each on 16 vCPUs (Intel Xeon)."]}